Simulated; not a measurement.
{"material": "amorphous SiO₂/largely crystalline HfO₂ with an oxide layer of 50% Be and 50% In", "family": "dipole layers between amorphous silica and largely crystalline hafnia", "design": {"dopant": "Be", "codopant": "In", "share": 50}, "added_cations_1e14_per_cm2": {"Be": 3.63, "In": 3.63}, "method": "Learned potentials made this structure. NEP89 quenched the two films, and PET-MAD relaxed them, and then, with every mass set to 25 u, melted the middle of the stack at 5000 K, held it at 3200 K for 4.5 ps, cooled it to 1400 K in 9 ps and then to 100 K, and relaxed it. r²SCAN at 500 eV (PAW, Γ point, dipole correction) then relaxed it for up to 12 steps, towards 0.12 eV/Å. Atoms tagged 0 stayed where the potentials put them, and those tagged 2 moved as one body. The undoped stacks' and crystalline oxides' values were calculated beforehand in the DFT code, with the same PAW files. A threshold shift is the vacuum step of a blank, which is the same stack with a layer of HfO₂, less this stack's.", "check_against_measurements": "This method missed its check: for six elements, differences between mean shifts were 0.32 V off, where 0.25 was allowed and predicting no change gives 0.44. That supports a large change's direction, and not its size. The other quantities are unchecked. No measured shift was compared for Be. No measured shift was compared for In.", "limits": "There is no silicon channel, gate metal or fixed charge, and the layer was put at the interface by hand. The potentials have no explicit long-range electrostatics. PET-MAD's energies favour large dipoles more than r²SCAN's do, so it probably exaggerates differences between layers. The slab's free faces can set its gap. The melt's height is fixed by an assumed volume for each oxide, which the added thickness mostly repeats.", "note": "This is one small glass. Its step scatters from glass to glass by 0.6 to 1.2 V, depending on the layer, so only the mean of many is a prediction. A state's shares are as the DFT code divides it among the atoms, and another division would give other shares.", "zero_of_the_shifts": "The blank only adds HfO₂ to HfO₂, which should shift nothing, yet its vacuum step lies 0.26 ± 0.05 V from that of the stack with no layer, for an unknown cause. So the zero of these shifts is unsure by about that much, and those from the blank were mostly more negative than the measured ones. This layer's mean shift is negative from the blank and positive from the stack with no layer, so the calculation doesn't show which way it moves a threshold.", "threshold_shift_of_all_cells_V": {"mean": -0.078, "standard_error": 0.077, "cells": 125, "mean_from_the_stack_with_no_layer": 0.182}, "r2SCAN": {"vacuum_step_hafnia_less_silica_eV": -0.677, "slab_gap_eV": 2.427, "highest_filled_state_shares": {"O": 0.96, "Si": 0.0, "Hf": 0.04, "Be": 0.0, "In": 0.0}, "lowest_empty_state_shares": {"O": 0.52, "Si": 0.04, "Hf": 0.02, "Be": 0.02, "In": 0.4}, "threshold_shift_V": -0.692, "largest_force_left_eV_per_angstrom": 0.05, "dopants": {"Be": {"effective_coordination_number": 2.89, "oxygen_bond_angstrom": 1.532, "share_of_its_oxygens_on_Si": 0.73, "share_of_its_oxygens_on_Hf": 0.27}, "In": {"effective_coordination_number": 4.05, "oxygen_bond_angstrom": 2.097, "share_of_its_oxygens_on_Si": 0.71, "share_of_its_oxygens_on_Hf": 0.29}}, "Si_O_Si_bridges": 40, "oxygens_on_one_Si": 16, "O_O_bonds": 0}, "structure_from_the_learned_potentials": {"cell_angstrom": [10.5, 10.5, 28.0], "elements": "O O Si O O O O Si Si O O Si O O O Si O O Si Si Si O O Si O O O Si O O Si Si O O O O O Si Si O O O Si Si O O Si O O Si O O O O O O O O O Si O Si Si O O O O Si Si O O Si Hf O O O Hf Hf O O O Hf O Hf O Hf Hf O O Hf Hf O O O O Hf O O O O Hf Hf O Hf Hf O O O O O O O O O Hf Hf Hf Hf O O O O O Hf O O Hf O O O O Hf O O O Hf Hf O O O Hf O O O Be O In In O In O Be Be O O O O O In Be O O", "tags": "100010111010110001101101111100110011101101010001000101011110010100001000112212121111212222222122211212122112112211121222122111111112122211221221111111111111111111", "positions_angstrom": [[6.133, 1.657, 10.31], [0.514, 7.755, 7.845], [7.578, 5.099, 5.884], [5.448, 2.96, 7.238], [0.161, 9.931, 10.623], [6.96, 9.418, 5.666], [7.592, 7.424, 10.677], [5.807, 2.463, 11.668], [2.662, 0.525, 9.308], [1.35, 4.02, 5.299], [0.625, 9.328, 13.184], [0.034, 3.964, 6.284], [1.306, 1.402, 9.461], [8.547, 6.893, 17.205], [3.249, 5.728, 5.53], [6.077, 6.374, 8.137], [7.47, 6.648, 5.31], [9.82, 6.281, 9.553], [10.3, 0.909, 9.907], [3.808, 7.034, 6.294], [4.954, 5.015, 10.464], [5.69, 4.105, 11.59], [5.039, 7.69, 5.465], [7.815, 1.584, 14.003], [9.762, 7.709, 11.81], [5.623, 9.271, 9.735], [5.364, 10.412, 12.342], [0.204, 8.328, 14.565], [6.71, 7.757, 7.57], [0.316, 5.029, 7.475], [6.44, 0.176, 9.613], [0.494, 8.719, 11.639], [4.504, 6.445, 7.668], [2.979, 3.756, 7.37], [6.87, 2.403, 12.89], [3.139, 0.072, 10.794], [1.587, 4.922, 11.718], [4.164, 3.02, 8.195], [8.957, 6.6, 10.914], [6.572, 7.899, 13.798], [4.05, 3.232, 5.047], [1.931, 6.024, 9.323], [5.555, 2.891, 5.631], [0.314, 2.694, 14.367], [9.461, 0.794, 8.478], [3.743, 1.508, 8.603], [9.966, 0.881, 6.948], [7.745, 10.02, 10.436], [0.534, 10.145, 6.636], [2.902, 4.169, 5.779], [2.411, 9.718, 8.375], [5.988, 5.918, 9.663], [6.595, 4.036, 5.119], [9.196, 8.393, 15.026], [0.008, 2.388, 6.671], [9.273, 2.312, 13.988], [7.974, 0.059, 13.742], [3.826, 5.94, 11.185], [1.779, 7.735, 11.304], [0.559, 6.25, 8.486], [9.084, 4.483, 5.718], [3.875, 0.389, 12.206], [1.488, 8.949, 7.289], [4.274, 3.888, 9.544], [8.576, 0.774, 6.138], [6.12, 1.372, 5.456], [6.996, 5.216, 7.419], [7.029, 0.372, 6.392], [2.236, 6.222, 10.902], [2.605, 8.134, 6.403], [6.599, 0.377, 8.017], [6.583, 7.89, 5.946], [1.74, 2.111, 17.487], [0.242, 9.319, 18.502], [6.553, 5.52, 22.945], [1.634, 0.272, 21.139], [4.431, 3.783, 18.776], [2.745, 9.019, 21.421], [6.998, 2.123, 15.332], [9.411, 3.77, 20.941], [0.73, 6.91, 14.16], [1.76, 5.622, 17.699], [9.626, 2.026, 10.832], [9.729, 3.807, 18.861], [4.111, 2.022, 22.91], [1.901, 8.887, 17.452], [0.158, 0.269, 22.526], [4.164, 0.273, 20.945], [9.359, 2.022, 22.901], [2.748, 2.022, 21.43], [7.995, 5.519, 21.417], [9.358, 5.525, 22.897], [6.554, 9.015, 22.946], [2.978, 2.134, 19.265], [1.302, 2.02, 22.953], [5.41, 0.266, 22.53], [4.161, 3.769, 20.946], [6.018, 7.196, 17.046], [0.714, 3.886, 17.462], [6.88, 3.768, 21.138], [4.716, 7.47, 18.699], [5.408, 7.267, 22.524], [8.178, 0.474, 17.209], [5.409, 3.768, 22.531], [7.997, 2.019, 21.423], [0.246, 5.622, 19.139], [3.008, 5.294, 19.249], [1.631, 3.77, 21.14], [5.829, 3.879, 17.066], [2.964, 9.04, 19.292], [9.408, 7.269, 20.934], [6.881, 0.268, 21.136], [8.392, 3.769, 17.358], [8.256, 5.468, 19.325], [7.179, 2.135, 17.488], [0.156, 3.77, 22.529], [7.416, 7.514, 15.469], [2.745, 5.522, 21.424], [1.301, 5.522, 22.947], [9.413, 0.274, 20.938], [5.547, 5.544, 19.0], [4.159, 7.267, 20.94], [6.554, 2.016, 22.95], [4.204, 0.264, 18.876], [8.206, 2.065, 19.314], [8.805, 5.194, 11.682], [9.277, 0.187, 18.818], [5.477, 1.865, 18.586], [3.25, 3.583, 17.097], [3.208, 7.305, 17.414], [2.818, 0.292, 17.316], [0.156, 7.269, 22.521], [8.341, 8.942, 19.343], [1.628, 7.27, 21.129], [4.111, 9.018, 22.896], [7.995, 9.019, 21.416], [7.096, 5.478, 17.64], [1.038, 1.916, 15.553], [6.879, 7.269, 21.128], [1.303, 9.017, 22.946], [9.65, 7.361, 18.756], [9.36, 9.02, 22.891], [4.109, 5.522, 22.901], [2.178, 5.346, 15.667], [7.009, 8.615, 9.986], [1.129, 2.414, 12.921], [2.837, 3.586, 12.79], [10.157, 3.718, 11.839], [7.266, 5.515, 15.333], [7.072, 9.282, 12.446], [2.955, 0.183, 13.478], [1.0, 5.566, 14.715], [3.207, 4.272, 15.703], [1.325, 9.265, 15.416], [5.463, 9.307, 18.638], [4.049, 3.918, 14.426], [0.174, 1.766, 18.663], [4.21, 2.106, 12.098], [6.066, 3.963, 14.886], [1.792, 10.028, 14.09], [0.669, 7.254, 17.271], [0.276, 4.302, 14.256]]}, "structure_after_r2SCAN": {"cell_angstrom": [10.5, 10.5, 28.0], "elements": "O O Si O O O O Si Si O O Si O O O Si O O Si Si Si O O Si O O O Si O O Si Si O O O O O Si Si O O O Si Si O O Si O O Si O O O O O O O O O Si O Si Si O O O O Si Si O O Si Hf O O O Hf Hf O O O Hf O Hf O Hf Hf O O Hf Hf O O O O Hf O O O O Hf Hf O Hf Hf O O O O O O O O O Hf Hf Hf Hf O O O O O Hf O O Hf O O O O Hf O O O Hf Hf O O O Hf O O O Be O In In O In O Be Be O O O O O In Be O O", "tags": "100010111010110001101101111100110011101101010001000101011110010100001000112212121111212222222122211212122112112211121222122111111112122211221221111111111111111111", "positions_angstrom": [[6.144, 1.673, 10.253], [0.514, 7.755, 7.845], [7.578, 5.099, 5.884], [5.448, 2.96, 7.238], [0.173, 9.954, 10.605], [6.96, 9.418, 5.666], [7.615, 7.425, 10.616], [5.846, 2.44, 11.64], [2.664, 0.525, 9.306], [1.35, 4.02, 5.299], [0.701, 9.31, 13.143], [0.034, 3.964, 6.284], [1.313, 1.407, 9.435], [8.71, 6.825, 17.098], [3.249, 5.728, 5.53], [6.077, 6.374, 8.137], [7.47, 6.648, 5.31], [9.846, 6.264, 9.565], [10.308, 0.932, 9.902], [3.808, 7.034, 6.294], [4.972, 5.011, 10.461], [5.705, 4.088, 11.576], [5.039, 7.69, 5.465], [7.931, 1.533, 13.894], [9.757, 7.746, 11.786], [5.634, 9.266, 9.717], [5.44, 10.446, 12.279], [0.3, 8.28, 14.512], [6.71, 7.757, 7.57], [0.316, 5.029, 7.475], [6.449, 0.175, 9.61], [0.508, 8.73, 11.603], [4.504, 6.445, 7.668], [2.979, 3.756, 7.37], [6.968, 2.382, 12.808], [3.159, 0.074, 10.784], [1.611, 4.937, 11.687], [4.164, 3.02, 8.195], [8.968, 6.607, 10.908], [6.633, 7.85, 13.738], [4.05, 3.232, 5.047], [1.952, 6.024, 9.285], [5.555, 2.891, 5.631], [0.424, 2.652, 14.292], [9.461, 0.794, 8.478], [3.743, 1.508, 8.603], [9.966, 0.881, 6.948], [7.764, 10.025, 10.403], [0.534, 10.145, 6.636], [2.902, 4.169, 5.779], [2.411, 9.718, 8.375], [5.997, 5.917, 9.659], [6.595, 4.036, 5.119], [9.289, 8.36, 14.947], [0.008, 2.388, 6.671], [9.393, 2.249, 13.873], [8.098, 0.014, 13.609], [3.842, 5.944, 11.17], [1.778, 7.741, 11.238], [0.559, 6.25, 8.486], [9.084, 4.483, 5.718], [3.93, 0.388, 12.18], [1.488, 8.949, 7.289], [4.281, 3.897, 9.535], [8.576, 0.774, 6.138], [6.12, 1.372, 5.456], [6.996, 5.216, 7.419], [7.029, 0.372, 6.392], [2.251, 6.226, 10.865], [2.605, 8.134, 6.403], [6.599, 0.377, 8.017], [6.583, 7.89, 5.946], [1.941, 2.028, 17.387], [0.445, 9.23, 18.403], [6.778, 5.428, 22.832], [1.859, 0.18, 21.026], [4.631, 3.702, 18.668], [2.97, 8.927, 21.308], [7.132, 2.042, 15.239], [9.636, 3.678, 20.828], [0.824, 6.868, 14.075], [1.949, 5.533, 17.594], [9.664, 2.074, 10.815], [9.923, 3.717, 18.751], [4.336, 1.93, 22.797], [2.09, 8.798, 17.353], [0.384, 0.176, 22.414], [4.389, 0.18, 20.832], [9.584, 1.929, 22.788], [2.973, 1.929, 21.317], [8.22, 5.427, 21.305], [9.583, 5.432, 22.784], [6.78, 8.923, 22.833], [3.183, 2.052, 19.142], [1.527, 1.928, 22.841], [5.635, 0.174, 22.418], [4.386, 3.677, 20.833], [6.174, 7.092, 16.946], [0.906, 3.792, 17.369], [7.105, 3.675, 21.026], [4.884, 7.364, 18.602], [5.633, 7.175, 22.411], [8.402, 0.404, 17.085], [5.634, 3.676, 22.418], [8.222, 1.927, 21.31], [0.457, 5.538, 19.024], [3.224, 5.226, 19.135], [1.856, 3.678, 21.027], [6.011, 3.804, 16.968], [3.165, 8.941, 19.177], [9.634, 7.176, 20.821], [7.106, 0.176, 21.023], [8.584, 3.678, 17.245], [8.476, 5.382, 19.208], [7.383, 2.037, 17.38], [0.381, 3.677, 22.416], [7.531, 7.428, 15.384], [2.97, 5.429, 21.311], [1.526, 5.43, 22.835], [9.638, 0.181, 20.826], [5.76, 5.452, 18.914], [4.384, 7.175, 20.827], [6.779, 1.924, 22.837], [4.407, 0.166, 18.762], [8.411, 1.976, 19.198], [8.818, 5.222, 11.704], [9.484, 0.098, 18.711], [5.672, 1.764, 18.459], [3.423, 3.546, 16.989], [3.39, 7.21, 17.291], [3.004, 0.203, 17.204], [0.381, 7.177, 22.408], [8.547, 8.858, 19.227], [1.853, 7.178, 21.016], [4.336, 8.925, 22.783], [8.22, 8.926, 21.303], [7.296, 5.392, 17.547], [1.164, 1.855, 15.455], [7.104, 7.177, 21.016], [1.528, 8.924, 22.833], [9.84, 7.276, 18.64], [9.585, 8.928, 22.778], [4.334, 5.43, 22.788], [2.287, 5.251, 15.518], [7.033, 8.621, 9.941], [1.256, 2.434, 12.852], [2.932, 3.638, 12.744], [10.182, 3.75, 11.876], [7.438, 5.442, 15.227], [7.111, 9.238, 12.396], [3.047, 0.137, 13.466], [1.064, 5.517, 14.643], [3.362, 4.224, 15.6], [1.426, 9.208, 15.356], [5.646, 9.2, 18.517], [4.204, 3.888, 14.342], [0.387, 1.671, 18.556], [4.253, 2.094, 12.074], [6.217, 3.9, 14.807], [1.865, 9.998, 14.053], [0.851, 7.166, 17.151], [0.284, 4.267, 14.211]]}, "run_times": ["melt and quench of 2 cells with the learned potential PET-MAD, 64 runs (162 atoms): 2,107 to 5,176 s each on 4 vCPUs (AMD EPYC, Intel Xeon).", "r²SCAN relaxation, 128 runs (162 atoms): 114 to 849 s each on 16 vCPUs (AMD EPYC, Intel Xeon).", "HSE06 single point, 4 runs (162 atoms): 663 to 802 s each on 16 vCPUs (Intel Xeon)."]}